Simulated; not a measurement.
{"formula": "Mn2RuPt9", "space_group": "P4/mmm", "property": "electric field gradients and quadrupole couplings", "method": {"name": "r²SCAN", "program": "dft", "known_error": "In our tests on 74 crystals, none a known magnet or with a U, 83 quadrupole couplings lay typically 10% from the measured ones, but small ones can be far off, and in four salts with nearly degenerate d orbitals Fe's Mössbauer splittings were mostly 1.6 to 3 times too large."}, "notes": ["Spin–orbit coupling is left out, which can move the gradients at and beside Pt. In our tests it moved some heavy elements' by next to nothing, and Bi's in Bi₂Se₃ by over half.", "The gradients are those of the magnetic state, whose order, uneven filling of the orbitals or slight distortion can give a site a gradient or an asymmetry that the structure's symmetry forbids.", "The remaining notes are on the crystal's structure and ground state.", "The magnetic orders were compared without spin–orbit coupling, which is strong on Ru, and can change which is lowest.", "r²SCAN can give a metal moments that are too large, or that the real one lacks, and can choose the wrong order."], "caution": "Some of these results are doubtful; see the notes after them.", "structure": {"cell": {"a": 3.918, "c": 11.787}, "sites": [["Mn", "2g", 0, 0, 0.3362], ["Ru", "1a", 0, 0, 0], ["Pt", "1c", 0.5, 0.5, 0], ["Pt", "2e", 0, 0.5, 0.5], ["Pt", "2h", 0.5, 0.5, 0.3338], ["Pt", "4i", 0, 0.5, 0.1669]], "relaxed_in": "r²SCAN", "starting_structure": "a calculated one from the Alexandria database"}, "values": {"sites": null}, "ground_state": {"method": "r²SCAN", "program": "dft", "energy_above_hull_meV_per_atom": 24, "magnetic_order": "ferromagnetic"}, "notes_on_the_results": {"notes": ["The gradients are for atoms at rest. Vzz is the tensor's principal value of largest size, in 10²¹ V/m², and η its asymmetry. A site's number counts its element's sites in the structure's order. None is given as a value, since a gradient at Pt didn't settle.", "The gradient at Pt1 didn't settle, since its Vzz of about −0.01 changes by 0.27 on a coarser mesh of k-points.", "At Pt2, Vzz = −5.12 at right angles to c and η = 0.15.", "At Pt3, Vzz = −4.50 along c and η = 0.", "At Pt4, Vzz = −1.66 at right angles to c and η = 0.42. A coarser mesh of k-points changes it by 9%.", "By Löwdin's projections, Pt2's d orbitals hold 9.02 electrons, and dxy + dx²−y² − (dxz + dyz)/2 − dz² is +0.10, with z along the axis of Vzz; Pt3's d orbitals hold 9.01 electrons, and dxy + dx²−y² − (dxz + dyz)/2 − dz² is +0.10, with z along the axis of Vzz; Pt4's d orbitals hold 8.98 electrons, and dxy + dx²−y² − (dxz + dyz)/2 − dz² is +0.06, with z along the axis of Vzz. These counts move charge from anions to cations, so they compare only between sites with like neighbours, and to about 0.03 electron. A positive imbalance makes Vzz more positive, but uneven p orbitals, which aren't counted, often outweigh it.", "Vzz at other sites: Mn +0.09, Ru +1.56.", "At another element's site that isn't called unsure, a coarser mesh of k-points may change the gradient by up to a quarter, or by 0.04 × 10²¹ V/m² where it is small."]}, "run_times": {"this_property": ["r²SCAN single point with electric field gradients, 2 runs (12 atoms, spin-polarised, 800 eV cutoff): 1.7 min (486 k-points) and 3.2 min (1,014 k-points) on 16 vCPUs (Intel Xeon).", "r²SCAN single point (12 atoms, 784 k-points, spin-polarised): 66 s on 16 vCPUs (Intel Xeon).", "Together these used 96 vCPU-minutes."]}}